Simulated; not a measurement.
{"formula": "Ag2CrO4", "space_group": "Pnma", "property": "the band gap in LAK, TASK, mTASK or HLE17, semilocal stand-ins for a hybrid", "method": {"name": "a meta-GGA made for gaps, starting from the crystal as relaxed in r²SCAN", "program": "VASP 6.6.1", "settings": {"functional": "mTASK"}, "run_in": "mTASK", "in_general": "Each meta-GGA is self-consistent on the ground state's structure and magnetic order, without spin–orbit coupling. Against measured gaps, our mean signed errors for s–p semiconductors and for insulators over 4.5 eV were: TASK +0.1 and −0.5 eV, mTASK +0.4 and +0.5, LAK −0.2 and −2.4, HLE17 −0.3 and −1.7, and r²SCAN −0.6 and −2.5. All were low for oxides with empty d shells, and TASK averaged −0.7 in oxides and fluorides. VASP gives the levels, and our own scripts find the band edges. Any check in GPAW calls Libxc through a wrapper of our own for LAK and HLE17, and makes some of its PAW files afresh."}, "values": {"band_gap_in_mTASK_in_eV": 1.64, "excess_of_the_least_direct_gap_over_the_band_gap_in_mTASK_in_eV": 0.11}, "structure": {"cell": {"a": 10.028, "b": 6.942, "c": 5.51}, "sites": [["Ag", "4a", 0, 0, 0], ["Ag", "4c", 0.1355, 0.25, 0.5086], ["Cr", "4c", 0.3176, 0.25, 0.0223], ["O", "4c", 0.1534, 0.25, 0.0782], ["O", "4c", 0.3496, 0.25, 0.729], ["O", "8d", 0.1152, 0.5566, 0.6482]], "relaxed_in": "r²SCAN", "starting_structure": "a measured one from the Crystallography Open Database"}, "notes_on_the_results": {"notes": ["Band gap in mTASK, by VASP, on the structure that r²SCAN gave: 1.64 eV, indirect, from Γ to the zone-boundary point k = (0, 0.5, 0.5). The least direct gap is 1.75 eV, at a point near k = (0, 0, 0.29). Here k is in the reciprocal axes of the conventional cell.", "Band gap in r²SCAN itself, by our DFT code in the ground state: 1.49 eV, indirect, from Γ to the zone-boundary point k = (0, 0.5, 0.5)."]}, "run_times": {"this_calculation": ["VASP, mTASK ground state and band-edge search (28 atoms, 24 k-points): 41 min on 16 vCPUs (AMD EPYC)."]}}